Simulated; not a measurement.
{"formula": "Be2Ge2As3P", "space_group": "C2", "property": "point defect", "of": {"defect": "Dy on Ge's site"}, "method": {"name": "r²SCAN supercell at one k-point, searched from several starting structures in PBEsol, corrected for its size, and set against HSE06's band edges, with the 4f electrons of Dy held in the core, as many as Dy³⁺ has", "program": "VASP 6.6.1, with our DFT code for the band edges and the permittivity, and pydefect 0.10.1 for the correction", "known_error": "This sort of defect wasn't checked systematically, but donors' levels deeper than 0.1 eV were 0.4 eV from measured ones on average, and anion vacancies' 0.6 eV; any level at which the 4f shell of Dy gains or loses an electron is missing, and so is any charge that needs one; formation energies were 0.5 eV off for Schottky and Frenkel pairs, nearly all in halides, and a like calculation of neutral oxygen vacancies was 0.8 eV off."}, "notes": ["Charges from +1 to −1 were calculated, in a supercell of 48 atoms whose images lie 10.0 Å apart. There, at one mean-value k-point, away from Γ, VASP relaxed seven defect structures with PBEsol, and then, with r²SCAN, the best at each charge that the defect held. A relaxation stops, often at its first step in the second functional, once it is predicted to gain under 4 meV more in the first or 8 meV in the second, and that gain is counted. One that runs out of steps may have up to 50 meV left. The size correction (after Kumagai and Oba) uses a static permittivity of 11.7 to 12.0 by axis.", "The 4f electrons of Dy are held in the core, so any band edge, level or trapping that they would bring is left out.", "Only the nearest neighbours are listed, so longer bonds may be left out."], "values": {"host_band_gap_eV": 1.33, "stable_charges": [0, -1], "transition_levels": [{"charges": "0/-1", "above_valence_band_eV": 0.04, "below_conduction_band_eV": 1.29, "kind": "shallow acceptor"}], "formation_energy_with_fermi_level_at_valence_band_top_eV": {"+1": 3.71, "0": 3.31, "-1": 3.35}, "formation_energy_with_fermi_level_in_mid_gap_eV": 2.68, "growth_for_these_energies": {"favours_the_defect": "most", "chemical_potentials_from_elements_at_0_K_eV": {"Dy": -3.35, "Ge": -0.16}, "in_equilibrium_with": ["solid BeGeAs₂ from the Materials Project", "solid DyAs from the Materials Project", "solid BeP₂ from the Materials Project", "solid DyBe₃P₃ (structure by analogy)"]}}, "structure": {"cell": {"a": 11.984, "b": 5.35, "c": 5.342, "beta": 116.46}, "sites": [["Be", "4c", 0.1216, 0, 0.8631], ["Ge", "4c", 0.1235, 0.4864, 0.379], ["As", "2a", 0, 0.7696, 0], ["As", "4c", 0.2501, 0.2428, 0.2199], ["P", "2b", 0, 0.2189, 0.5]], "relaxed_in": "r²SCAN", "starting_structure": "a calculated one from the Open Quantum Materials Database"}, "ground_state": {"method": "r²SCAN", "program": "our DFT code", "energy_above_hull_meV_per_atom": 3, "magnetic_order": "none"}, "notes_on_the_results": {"notes": ["Aligned by the mean electrostatic potential, HSE06's valence-band top lies 0.21 eV below r²SCAN's, and its conduction-band bottom 0.18 eV above r²SCAN's, whose gap is 0.94 eV with the supercell's settings. Unless it is said below, a deep level stays put while those edges move, so its depth changes by that edge's shift.", "The level (0/−1) is shallow: no deeper state of its hole was found by a search that began in PBEsol, and a hydrogen-like model with a calculated band mass of 0.36 free-electron masses binds it by roughly 0.035 eV. No positive state was found to be stable in the gap (though the crossing (+1/−1) lies only 0.18 eV inside the valence band).", "At a charge of −1, it has 1 P at 2.63 Å and 3 As at 2.70 Å, where Ge had 1 P at 2.35 Å and 3 As at 2.43 Å.", "At a charge of +1 it or the atoms near it can rearrange, but the best such structure that was found misses being stable by 0.40 eV where it comes nearest: it has 3 As at 2.67 to 2.84 Å and 1 P at 2.68 Å, where Ge had 1 P at 2.35 Å and 3 As at 2.43 Å, and lies 0.7 Å off the site.", "These energies put the crystal 3 meV per atom above its competing phases of other formulas, which is within the functional's error, so it is taken as level with them, which narrows the chemical potentials' range or fixes them.", "The remaining notes are on the crystal's structure and ground state.", "At its size, the gap in r²SCAN is typically 20 to 40% too narrow, by our tests, and can be under half the real one."]}, "run_times": {"this_property": ["Our DFT code, r²SCAN single point (8 atoms, 60 k-points): 11 s on 4 vCPUs (AMD EPYC).", "Our DFT code, HSE06 single point with band energies (8 atoms, 5×5×5 k-mesh, bands at 3 k-points): 99 s on 16 vCPUs (AMD EPYC).", "Our DFT code, r²SCAN single point with band energies (8 atoms, 135 k-points, bands at 4 k-points): 16 s on 4 vCPUs (AMD EPYC).", "Our DFT code, r²SCAN DFPT Γ-point phonons, permittivity and Born charges with their ground state (8 atoms, 128 k-points, 432-point k-mesh for the density and further k-points of its own for the field's response): 1.8 min on 16 vCPUs (AMD EPYC).", "pydefect, finite-size charge corrections, 6 runs: 2 to 3 s each on 4 vCPUs (AMD EPYC), summing to 15 s.", "Its runs, timed or not, include those on the perfect crystal, and any on an element, but not those behind its hull of competing phases."]}}